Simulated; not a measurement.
{"formula": "Sb", "space_group": "Im-3m", "property": "electron–phonon coupling and superconductivity", "method": {"name": "An attempt at harmonic phonons and their coupling to the electrons by linear response in PBEsol, with spin–orbit coupling", "program": "dft", "known_error": "In our tests on 11 heavy superconductors it gave 0.4 to 3.4 times the measured transition temperatures, and typically 0.8 times."}, "notes": ["The second relaxation and the linear response have no dispersion forces.", "The second relaxation has no spin–orbit coupling.", "It's in PBEsol since we don't run r²SCAN's linear response with spin–orbit coupling."], "caution": "The crystal's structure or ground state is in some doubt; see the notes after the results.", "values": {"electron_phonon_coupling_lambda": null, "superconducting_temperature_K": null}, "structure": {"cell": {"a": 3.757}, "sites": [["Sb", "2a", 0, 0, 0]], "relaxed_in": "r²SCAN+rVV10", "starting_structure": "a calculated one from the Materials Project"}, "ground_state": {"method": "r²SCAN+rVV10", "program": "dft", "energy_above_hull_meV_per_atom": 319, "magnetic_order": "none"}, "notes_on_the_results": {"notes": ["No value is given. In PBEsol it has an imaginary harmonic phonon, of 3.5i meV at q = (0.5, 0.5, 0) in the reciprocal axes of the cell that is given. The crystal may distort, or be held by its atoms' own motion, or the functional may be wrong. A mode this small can also come from too few k-points. In that phonon, Sb has 100% of the atoms' mean square displacement. Of the mean square motion between Sb and its nearest neighbours (Sb), 33% is along the bonds and the rest across them. There were 2 runs, in which the phonons' mesh, the k-points and the Fermi surface's mesh stood for supercells of the following widths. At 16, 48 and 116 Å, a calculated phonon was imaginary, at 1.6i meV. At 19, 39 and 136 Å, a calculated phonon was imaginary, at 3.5i meV. For the linear response, the crystal was first relaxed again in PBEsol, where its volume is 2.3% smaller.", "The remaining notes are on the crystal's structure and ground state.", "Another structure of this formula, a measured one (COD 9009655) in space group R-3m, whose strongest bonds, judged by their lengths, form layers, lies 319 meV per atom below the crystal."]}, "run_times": {"this_property": ["PBEsol single point (1 atom, 7×7×7 k-mesh): 4 s on 4 vCPUs (Intel Xeon).", "PBEsol relaxation, 2 runs (1 atom): 8 s (21×21×21 k-mesh, 5 steps) and 9 s (15×15×15 k-mesh, 6 steps) on 4 vCPUs (Intel Xeon).", "PBEsol+SOC DFPT electron–phonon coupling with its ground state, Boltzmann resistivity and Eliashberg equations, completed despite an imaginary phonon (1 atom, 15×15×15 k-mesh, 5×5×5 q-mesh, 36×36×36 fine k- and q-mesh): 94 s on 60 vCPUs (Intel Xeon).", "PBEsol+SOC DFPT electron–phonon coupling with its ground state, Boltzmann resistivity and Eliashberg equations, stopped early after an imaginary phonon (1 atom, 12×12×12 k-mesh, 6×6×6 q-mesh): 28 s on 60 vCPUs (Intel Xeon).", "Together these used 2.1 vCPU-hours."]}}